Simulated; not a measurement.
{"formula": "Mg3Sn", "space_group": "P6_3/mmc", "property": "surface energy and work function", "of": {"face": "(1 0 -1 0)", "termination": "MgSn, with 2 Mg at 0.91 Å beneath it as cut"}, "method": {"name": "r²SCAN on a slab", "program": "dft", "known_error": "In our r²SCAN tests, work functions were 0.2 eV too low on average and up to 0.7 (37 faces of 16 crystals), and five elements' mean surface energies within 21% of measurement; compounds' are untested."}, "notes": ["The surface stress is rough: in our test on one face of a metal, it went from 0.8 to 1.9 N/m with the mesh and the thickness.", "The cut breaks 24.5 Mg–Sn (3.14 to 3.17 Å) and 12.3 Mg–Mg (3.16 Å) bonds per nm², for the two new faces together.", "The slab is bare and stoichiometric. A learned potential (PET-OMat) chose its cut and starting positions, from which r²SCAN relaxed it. A reconstruction may have been missed, and no other thickness was tried.", "The values leave out spin–orbit coupling.", "The remaining notes are on the crystal's structure and ground state.", "A real form can lie above another if it is made at high pressure or temperature. DFT can also misrank two forms, as r²SCAN puts rutile above anatase, and hcp Co above bcc."], "caution": "The crystal's structure or ground state is in some doubt; see the notes after the results.", "structure": {"cell": {"a": 6.28, "c": 5.194}, "sites": [["Mg", "6h", 0.8342, 0.6684, 0.25], ["Sn", "2c", "1/3", "2/3", 0.25]], "relaxed_in": "r²SCAN", "starting_structure": "a calculated one from the Materials Project", "slab": {"atoms": 24, "thickness_A": 16.3, "surface_cell": {"a": 5.19, "b": 6.28, "gamma": 90.0}}}, "values": {"surface_energy_J_per_m2": 0.57, "work_function_eV": 4.0, "tensile_surface_stress_averaged_over_directions_N_per_m": 1.2, "outer_atoms_move_out_from_slab_middle_A": {"Mg": 0.02, "Sn": -0.07}}, "ground_state": {"method": "r²SCAN", "program": "dft", "energy_above_hull_meV_per_atom": 83, "magnetic_order": "none"}, "notes_on_the_results": {"notes": ["Another cut of this face gives 0.63 J/m².", "The remaining notes are on the crystal's structure and ground state.", "Another structure of this formula, one from the Materials Project in space group Pm-3m, lies 32 meV per atom below the crystal."]}, "run_times": {"this_property": ["The learned potential PET-OMat, first guess at the structure, which DFT may not use (8 atoms): 8 s on 4 vCPUs (AMD EPYC).", "The learned potential PET-OMat, screening and relaxations of candidate slabs, 3 runs (at most 112 atoms): from 36 s (1 face) to 2.2 min (12 faces) on 16 vCPUs (AMD EPYC), summing to 3.4 min.", "r²SCAN relaxation in a fixed cell, 5 runs (24 atoms, cell with vacuum): from 15 s (36 k-points, 4 steps) to 30 s (36 k-points, 5 steps) on 16 vCPUs (AMD EPYC), summing to 1.8 min.", "r²SCAN single point, 5 runs (24 atoms, cell with vacuum): from 11 s to 24 s (both of those: 81 k-points) on 16 vCPUs (AMD EPYC), summing to 87 s.", "r²SCAN single point, 3 runs (8 atoms): from 11 s (1,053 k-points) to 46 s (1,188 k-points) on 4 vCPUs (AMD EPYC), summing to 92 s.", "Together these used 1.9 vCPU-hours.", "These runs were for 5 cuts of its faces together."]}}